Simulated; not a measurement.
{"formula": "CaNi", "space_group": "R-3m", "property": "orbital make-up of the electronic states", "method": {"name": "r²SCAN+rVV10, with Löwdin's projections of the states", "program": "our DFT code", "known_error": "In our tests on 61 crystals, our DFT code and VASP agreed within 0.05 eV on a centre and 1 point on a share nine times in ten, but another choice of orbitals often changes a share by 10 to 60% of itself, and typically moves a centre by 0.1 eV, or by 0.3 for an early metal's d and 0.7 for a metal's p."}, "notes": ["Our DFT code projects the states on free atoms' orbitals, made orthogonal by Löwdin's method, and our own script averages over energy, so counts and shares are approximate.", "A shell's centre is the mean energy of the middle 80% of its filled states, over all its element's atoms, and its marks are the means around their 10% and 90% points. Its count includes its share of the bonds, so a formally empty shell has one too.", "Energies are from the Fermi level, and states are counted down to −12 eV. A shell may have gaps between its marks, so its centre is a mean and needn't be a level. Weight in a distant band can pull a mark far out, and the centre too.", "Densities of states are of both spins, and are converged to about 5%, except beside narrow peaks and in dips. Those at the Fermi level are averaged over about 0.1 eV, so beside a steep edge they take in its tail.", "The rest of the states lies in shells that aren't named, such as most elements' outer s, or in no orbital, as between the atoms. Most metals' empty p shells aren't projected on, so their neighbours' counts and shares take in part of that weight.", "The empty d shell of Ca is projected on for the shares, and not for the counts.", "The d shell of Ca is wide enough to take in part of the neighbours' states, so its weight at the Fermi level can be too high."], "caution": "The crystal's structure or ground state is in some doubt; see the notes after the results.", "structure": {"cell": {"a": 3.919, "c": 21.954}, "sites": [["Ca", "6c", 0, 0, 0.086], ["Ni", "6c", 0, 0, 0.3331]], "relaxed_in": "r²SCAN+rVV10", "starting_structure": "a calculated one from the Alexandria database"}, "values": {"filled_shells": {"Ni 3d": {"electrons_per_atom": 9.0, "centre_eV": -1.9, "lower_mark_eV": -3.0, "upper_mark_eV": -0.7}}, "states_at_the_fermi_level_per_eV_per_atom": 0.67, "mean_states_per_eV_per_atom_in_ranges_from_the_fermi_level": {"−1.5 to 0 eV": 1.28, "−0.3 to 0 eV": 0.56, "0 to 0.3 eV": 0.67, "0 to 1.5 eV": 0.74}, "shares_at_the_fermi_level_percent": {"Ni 3d": 45, "Ca 3d": 28, "the rest": 26}, "states_at_the_fermi_level_per_eV_per_atom_of_its_element": {"Ca 3d": 0.38, "Ni 3d": 0.61}}, "ground_state": {"method": "r²SCAN+rVV10", "program": "our DFT code", "energy_above_hull_meV_per_atom": 7, "magnetic_order": "ferromagnetic", "kind_of_order_is_decided_in_this_method": false}, "notes_on_the_results": {"notes": ["Within 1.5 eV of the Fermi level the density of states, per eV and atom and averaged over about 0.1 eV, is highest (2.40) at −0.75 eV. It stays above half of that from −1.03 to −0.48 eV. Within 1.5 eV of the Fermi level it is lowest (0.37) at −0.30 eV.", "The remaining notes are on the crystal's structure and ground state.", "Only estimates put some other structures of this formula higher, so one may still be lower. They rest partly on a stored DFT result in our DFT code's r²SCAN, shifted by a fit to the scale of our DFT code's r²SCAN+rVV10, and partly on a structure that a learned potential relaxed, and DFT didn't.", "The magnetic order is undecided, since the lowest states are too close to rank with confidence. DFT often gives a metal weak moments that the real one lacks, so this one's may not be real."]}, "run_times": {"this_property": ["Our DFT code, r²SCAN+rVV10 single point with density of states, 2 runs (4 atoms, 11×11×11 k-mesh, 20×20×20 k-mesh for the density of states, spin-polarised): 36 to 40 s each on 16 vCPUs (AMD EPYC).", "Of these, the runs added for the analysis of the shells (methods run: r²SCAN+rVV10) used 9.6 vCPU-minutes.", "Of these, the runs added for the analysis of the Fermi level (methods run: r²SCAN+rVV10) used 11 vCPU-minutes.", "A calculation may also rest on runs that weren't added for it."]}}